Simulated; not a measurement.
{"formula": "Ca2RhAg", "space_group": "P4/mmm", "property": "optical response and colour of a metal", "method": {"name": "r²SCAN", "program": "dft", "known_error": "In our tests on 21 metals, its reflectance near 633 nm missed the measured one by 4 percentage points in the median, but by 19 to 28 in copper, TiN and AuAl₂, and in an earlier test by 38 in VN."}, "notes": ["The spectrum is that of independent particles, without local fields or spin–orbit coupling. The free electrons' damping isn't calculated, but taken as 0.1 eV. The transitions between bands are smeared by 0.1 eV, and their lifetimes, which would smooth peaks and dips, are left out.", "A reflectance is a flat surface's at normal incidence, and the colour is that of its mirror reflection in daylight. They and ε are means over polarisations. The film is free-standing and has that mean ε, and the sunlight is AM1.5G. The sphere is far smaller than the wavelength, and a value for a range is a mean over photon energy.", "r²SCAN puts the filled d bands of Ag too high, so any transitions from them begin too low, in a true metal by some tenths of an eV.", "The lowest plasmon is taken as the first energy at which ε₁ rises through zero with an ε₂ under 2, or under 5 if that zero is sharp. The strongest peak of energy loss can lie far higher. Over 8 eV ε₁ often grazes zero, so the plasmon can be many eV wide, and another zero could have counted. Its energy hasn't been tested against measurement."], "caution": "The crystal's structure or ground state is in some doubt; see the notes after the results.", "structure": {"cell": {"a": 3.452, "c": 7.442}, "sites": [["Ca", "2g", 0, 0, 0.2237], ["Rh", "1c", 0.5, 0.5, 0], ["Ag", "1d", 0.5, 0.5, 0.5]], "relaxed_in": "r²SCAN", "starting_structure": "a calculated one from the Alexandria database"}, "values": {"unscreened_plasma_energy_of_free_electrons_eV": 4.21, "least_unscreened_plasma_energy_over_polarisations_eV": 3.97, "polarisation_of_plasmon_and_onset": "along c", "lowest_plasmon_eV": 10.45, "interband_onset_eV": null, "reflectance_percent": {"450 nm": 62, "550 nm": 65, "633 nm": 72, "650 nm": 73}, "permittivity_at_633_nm": {"ε1": -12, "ε2": 9.5}, "interband_ε2": {"0.5 eV": 52, "0.75 eV": 54, "1 eV": 60, "1.25 eV": 33, "1.5 eV": 20, "2 eV": 9.0, "3 eV": 4.1, "5 eV": 5.0}, "plasmonic_quality_−ε1/ε2_at_633_nm": 1.2, "colour_CIELAB": {"L*": 85, "a*": 2, "b*": 4, "C*": 4}, "sunlight_absorbed_by_an_opaque_piece_percent": 30, "daylight_through_a_10_nm_film_percent": 40, "width_of_hyperbolic_range_eV": 0.0, "absorption_of_a_small_sphere_in_water_um2_per_um3": {"400 to 700 nm": 35, "700 to 1350 nm": 3.8}, "mean_interband_ε2_from_800_to_2500_nm": 45}, "ground_state": {"method": "r²SCAN", "program": "dft", "energy_above_hull_meV_per_atom": 24, "magnetic_order": "none"}, "notes_on_the_results": {"notes": ["The free electrons' plasma energy is 4.21 eV (4.0 across c and 4.6 along c). The plasmon is given for light polarised along c, where the crystal conducts best. That polarisation's ε₁ first rises through zero at 0.71 eV, but with an ε₂ of 29 that is too damped to count as a plasmon. The lowest zero that is sharp, or has little loss, is the plasmon at 10.45 eV.", "Up to 8 eV, the mean ε₂ of the transitions between bands has local peaks of 59 at 1.0 eV and 6.1 at 5.7 eV. For light polarised along c, the ε₂ of the transitions between bands is already over 1 at 0.3 eV, the lowest energy that is looked at, so no onset is given. A clear window, in which it stays under 1 just above the plasmon, is looked for only where the plasmon lies under 5 eV.", "At 633 nm, depending on the polarisation, it reflects 69% across c and 77% along c, a contrast of 8 points.", "Between 0.5 and 5 eV, a small sphere of it in water absorbs with its most prominent peak at 3.32 eV, where its cross-section for each volume is 92 μm² per μm³ and ε is −2.4 + 3.2i. The sphere's plasmon needs ε₁ near −3.5 and a small ε₂.", "From 5.19 eV to 5.66 eV, ε₁ is negative for one polarisation and positive for another, and that is the widest of several such stretches. But to count as hyperbolic it has to be larger in size than ε₂ in both, and no such range is 0.05 eV wide. Within that stretch it comes nearest at 5.28 eV, where ε is −0.38 + 5.1i across c and 1.7 + 6.0i along c.", "The remaining notes are on the crystal's structure and ground state.", "Learned potentials relaxed some other structures of this formula and put them higher, and DFT didn't calculate them, so one may still be lower."]}, "run_times": {"this_property": ["r²SCAN single point with independent-particle optics (4 atoms, 648 k-points, 324-point k-mesh for the optics, 70 bands, k·p interpolation between the k-points): 32 s on 4 vCPUs (AMD EPYC)."]}}